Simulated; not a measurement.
{"molecule": "Ru(CO)", "what": "How carbonylruthenium ionises, takes up an electron and breaks into ions, in the gas", "formula": "CORu", "ligands": {"CO": "carbonyl"}, "about": "Each species is calculated as one molecule in vacuum, in its lowest form found. Molecules are chosen to fill series, and some have never been made.", "series": ["The ions of M(CO), in the gas", "The ions of RuL (L neutral), in the gas", "The ions of Ru(allyl)ₙ(CO), in the gas", "The ions of RuHₙ(CO), in the gas", "The ions of RuFₙ(CO), in the gas", "The ions of RuClₙ(CO), in the gas", "The ions of RuBrₙ(CO), in the gas", "The ions of RuIₙ(CO), in the gas", "The ions of Ru(acac)ₙ(CO), in the gas", "The ions of Ru(Me-amd)ₙ(CO), in the gas", "The ions of Ru(CO)ₙ, in the gas", "Ions by the loss of CO from M(CO), in the gas", "Ions by the loss of L from RuL (L neutral), in the gas", "Ions by the loss of CO from Ru(allyl)ₙ(CO), in the gas", "Ions by the loss of CO from RuHₙ(CO), in the gas", "Ions by the loss of CO from RuFₙ(CO), in the gas", "Ions by the loss of CO from RuClₙ(CO), in the gas", "Ions by the loss of CO from RuBrₙ(CO), in the gas", "Ions by the loss of CO from RuIₙ(CO), in the gas", "Ions by the loss of CO from Ru(acac)ₙ(CO), in the gas", "Ions by the loss of CO from Ru(Me-amd)ₙ(CO), in the gas", "Ions by the loss of CO from Ru(CO)ₙ, in the gas"], "method": {"program": "PySCF 2.15.1, with density fitting. Our own code converges most of its orbitals, by direct minimisation, moves the atoms, and does some of its sums in a faster order.", "structures": "Relaxed in ωB97X-D3(BJ) and def2-TZVP (def2-SVP on C and H past 12 atoms), with core potentials beyond Kr, and with diffuse s and p functions for an anion. Differences of its forces gave the harmonic vibrations. Hirshfeld's charges and spins rest on spherical, spin-restricted Hartree–Fock atoms in their ground configurations, with fractional fillings.", "search": "A neutral's shapes, conformers and spins were searched with the learned potential OrbMol-v2, and then with DFT. Each ion was relaxed in its likely spins, first in def2-SVP, from the neutral's structure, from forms that the potential proposed and, with up to 8 atoms, from stretched and bent ones. It's the lowest form that any start reached, even if its bonds changed. Other isomers weren't searched for, and may lie lower.", "energies": "Differences of single points on those structures, with all electrons and scalar relativity (X2C), in x2c-TZVPPall with diffuse s, p and d functions (on H, x2c-TZVPall with a diffuse s). Each electronic state is the lowest found in ωB97X-D3(BJ), and the other methods start from it. Open shells are unrestricted, and so is a singlet where that was found to lower it. The main method is ωB97M-V, whose VV10 term is added after convergence, and B2GP-PLYP is a double hybrid. Each species has the spin that is lowest in ωB97M-V, unless all three other functionals put another lower. PBE0, and r²SCAN more so, tend to spread a hole or an extra electron too widely, which makes such ions too stable. An anion counts only if it holds its electron, in ωB97M-V and at its own structure, since the energy of one that doesn't depends on the basis.", "CCSD(T)": "On BHandHLYP's determinant of the same state, in x2c-QZVPPall with diffuse s to f functions (on H, x2c-TZVPPall with diffuse s and p). The empty orbitals are cut to the natural ones with fillings over about 10⁻⁴, and MP2 adds the rest. The valence is correlated, with the outer core of groups 1 to 12 and the filled d shell of groups 13 and 14. It isn't extrapolated to a complete basis.", "shared_terms": "Every method's value includes the same spin–orbit shift, from two-component X2C with Boettger's screening, in a split-valence basis, with 30% exact and 70% non-collinear Slater exchange, whose spin part is scaled where a transition metal's spin would otherwise change. In tests that scaling itself lowered a state by up to 0.14 eV (2% of an ionisation energy), and which states had it isn't recorded. The shift can also miss much of a degenerate level's lowering, which matters most in small radicals of heavy metals. Adiabatic values and thresholds are for 0 K, with the same unscaled zero-point energies. Vertical ones have none. An affinity is positive where the anion lies below the neutral.", "neutrals_whose_search_was_refined_in_PBE0-D3(BJ)_in_dft": ["CO"]}, "checks_against_measurements": ["On 24 measured vertical ionisation energies of transition metals' compounds (d⁰ and d¹⁰ halides and oxides, metallocenes and two carbonyls), ωB97M-V is off by a mean of 0.22 eV (2.3%), which passes the limit of 5% that was set beforehand, as do its trends. It had no case like this one, so this counts as unchecked.", "On 23 measured adiabatic ionisation energies of transition metals' compounds (small oxides, carbonyls, Cp compounds and three monofluorides), ωB97M-V is off by a mean of 0.22 eV (2.9%), which passes the limit of 5% that was set beforehand, as do its trends. It had no case like this one, so this counts as unchecked.", "On 36 measured adiabatic electron affinities of transition metals' compounds (mostly oxides and carbonyls, with only two halides), ωB97M-V is off by a mean of 0.20 eV (9.8%), which passes the limit of 12% that was set beforehand, as do its trends. It had no case like this one, so this counts as unchecked.", "On 14 measured vertical detachment energies (two thirds of them of metal halides' closed-shell anions), ωB97M-V is off by a mean of 0.13 eV (2.7%), but that is too few to judge. It gave no value for 1 more. Its mean signed error is -2.0%, and its largest is 0.22 eV. Its differences between related molecules are 17% off, and 5 of the 5 that are clearly not zero have the right sign. The other methods' mean errors are PBE0-D3(BJ) 11.1% on 14, r²SCAN-D4 15.0% on 14, B2GP-PLYP-D3(BJ) 5.4% on 14, CCSD(T) 1.2% on 14.", "On 16 measured thresholds of dissociative ionisation (of halomethanes, three hydrides and three carbonyls), ωB97M-V is off by a mean of 0.25 eV (2.1%), which passes the limit of 3% that was set beforehand, as do its trends. It had no case like this one, so this counts as unchecked.", "Vertical affinities and the other thresholds have no check of their own."], "check_of_the_search": "120 of these molecules, of up to 25 atoms, were drawn at random and calculated again from other starts, with twice the search. Of 63 main-group ones, 59 kept their ionisation energies and adiabatic affinity within 0.05 eV (about 0.5% of an ionisation energy), and in 1 a value changed by over 0.2 eV or only one search found the ion. Of 57 with a transition metal, 54 kept their ionisation energies and adiabatic affinity within 0.05 eV (about 0.5% of an ionisation energy), and in none a value changed by over 0.2 eV or only one search found the ion.", "check_in_a_second_code": "Psi4 1.11 repeated ωB97M-V's single points for 56 small molecules drawn at random, from its own first guess and with no search for the electronic state. Of 99 adiabatic ionisation energies and affinities, 88 agree within 0.02 eV (about 0.2% of an ionisation energy, or 1% of an affinity), and 9 differ by over 0.1 eV. In 8 of those Psi4's total energies are the higher, as they would be if it stopped in a higher state. The median difference is 0.3 meV. ", "doubts": ["One determinant may give only part of the spin–orbit lowering of the free Ru, so thresholds that produce it may be too high.", "One determinant may give only part of the spin–orbit lowering of the free Ru⁺, so thresholds that produce it may be too high.", "One determinant may give only part of the spin–orbit lowering of the free Ru⁻, so thresholds that produce it may be too high.", "Some of these results are doubtful; see the notes after them."], "ionisation": {"vertical_ionisation_energy": {"eV": {"ωB97M-V": 7.68, "PBE0-D3(BJ)": 7.75, "r²SCAN-D4": 7.87, "B2GP-PLYP-D3(BJ)": 7.85, "CCSD(T)": 7.7}, "agreement": "They agree on its sign, and span 0.19 eV (2% of ωB97M-V's).", "of_which_eV": {"spin–orbit": 0.02}}, "adiabatic_ionisation_energy": {"eV": {"ωB97M-V": 7.4, "PBE0-D3(BJ)": 7.59, "r²SCAN-D4": 7.8, "B2GP-PLYP-D3(BJ)": 7.68, "CCSD(T)": 7.53}, "agreement": "They agree on its sign, and span 0.40 eV (5% of ωB97M-V's).", "of_which_eV": {"zero-point": 0.0, "spin–orbit": 0.02}}, "the_ion's_relaxation_from_the_neutral's_structure_in_ωB97M-V_eV": -0.27, "the_orbital_that_is_emptied_in_ωB97M-V": {"percent_on": {"Ru 4d": 100}, "rms_radius_Å": 1.1, "without_that_electron_it_is_a": "quartet"}}, "attachment": {"vertical_electron_affinity": {"eV": {"ωB97M-V": 0.86, "PBE0-D3(BJ)": 0.96, "r²SCAN-D4": 1.11, "B2GP-PLYP-D3(BJ)": 0.96, "CCSD(T)": 1.21}, "agreement": "They agree on its sign, and span 0.35 eV (41% of ωB97M-V's).", "of_which_eV": {"spin–orbit": 0.01}}, "adiabatic_electron_affinity": {"eV": {"ωB97M-V": 0.92, "PBE0-D3(BJ)": 1.03, "r²SCAN-D4": 1.2, "B2GP-PLYP-D3(BJ)": 1.07, "CCSD(T)": 1.33}, "agreement": "They agree on its sign, and span 0.41 eV (45% of ωB97M-V's).", "of_which_eV": {"zero-point": 0.01, "spin–orbit": 0.01}}, "anion's_vertical_detachment_energy": {"eV": {"ωB97M-V": 1.02, "PBE0-D3(BJ)": 1.08, "r²SCAN-D4": 1.22, "B2GP-PLYP-D3(BJ)": 1.1, "CCSD(T)": 1.36}, "agreement": "They agree on its sign, and span 0.34 eV (33% of ωB97M-V's).", "of_which_eV": {"spin–orbit": 0.01}}, "the_ion's_relaxation_from_the_neutral's_structure_in_ωB97M-V_eV": -0.05, "the_extra_electron's_orbital_in_the_relaxed_anion_in_ωB97M-V": {"percent_on": {"Ru 5s": 74, "Ru 4d": 24}, "rms_radius_Å": 2.3, "without_that_electron_it_is_a": "triplet"}}, "breaking": {"a_threshold_is": "The least energy that an electron has to bring, for two parts at rest in their lowest forms. An ion can appear later than that, since no barrier or rate of breaking is calculated, and attachment happens only at the molecule's resonances, which aren't calculated either. A negative threshold means that the step gives out energy. To break a bond into neutrals or an ion pair, an electron usually has to excite the molecule first, which can take several eV more than the energy given. Only the breaks that are listed were calculated, and another, such as one within a ligand or the loss of H2 or HX, may need less.", "breaks": [{"parts": [{"species": "Ru", "name": "ruthenium atom", "spins": {"Ru": "quintet", "Ru⁺": "quartet", "Ru⁻": "quartet"}, "in_ωB97M-V_eV": {"adiabatic ionisation energy": 6.88, "adiabatic electron affinity": 0.95}}, {"species": "CO", "name": "carbon monoxide", "spins": {"CO": "singlet", "CO⁺": "doublet"}, "in_ωB97M-V_eV": {"adiabatic ionisation energy": 14.21}, "notes": ["No form of CO⁻ was found that holds its electron and lies less than 1 eV above CO, in ωB97X-D3(BJ) and without zero-point energy."]}], "thresholds": [{"bond dissociation energy at 0 K": "Ru(CO) → Ru + CO", "eV": {"ωB97M-V": 1.91, "PBE0-D3(BJ)": 2.12, "r²SCAN-D4": 2.42, "B2GP-PLYP-D3(BJ)": 2.17, "CCSD(T)": 1.92}, "agreement": "They agree on its sign, and span 0.51 eV (27% of ωB97M-V's).", "of_which_eV": {"zero-point": -0.07, "spin–orbit": 0.0}}, {"dissociative ionisation": "e⁻ + Ru(CO) → Ru⁺ + CO + 2 e⁻", "eV": {"ωB97M-V": 8.79, "PBE0-D3(BJ)": 9.43, "r²SCAN-D4": 9.93, "B2GP-PLYP-D3(BJ)": 9.32, "CCSD(T)": 9.14}, "agreement": "They agree on its sign, and span 1.14 eV (13% of ωB97M-V's).", "of_which_eV": {"zero-point": -0.07, "spin–orbit": -0.15}, "dissociation_energy_of_Ru(CO)⁺_into_these_in_ωB97M-V_eV": 1.39}, {"dissociative ionisation": "e⁻ + Ru(CO) → Ru + CO⁺ + 2 e⁻", "eV": {"ωB97M-V": 16.12, "PBE0-D3(BJ)": 16.09, "r²SCAN-D4": 16.26, "B2GP-PLYP-D3(BJ)": 16.2, "CCSD(T)": 15.92}, "agreement": "They agree on its sign, and span 0.34 eV (2% of ωB97M-V's).", "of_which_eV": {"zero-point": -0.06, "spin–orbit": 0.0}, "dissociation_energy_of_Ru(CO)⁺_into_these_in_ωB97M-V_eV": 8.72}, {"dissociative attachment": "e⁻ + Ru(CO) → Ru⁻ + CO", "eV": {"ωB97M-V": 0.96, "PBE0-D3(BJ)": 1.34, "r²SCAN-D4": 1.58, "B2GP-PLYP-D3(BJ)": 1.31, "CCSD(T)": 0.89}, "agreement": "They agree on its sign, and span 0.69 eV (72% of ωB97M-V's).", "of_which_eV": {"zero-point": -0.07, "spin–orbit": -0.01}, "dissociation_energy_of_Ru(CO)⁻_into_these_in_ωB97M-V_eV": 1.87}, {"ion pair": "e⁻ + Ru(CO) → Ru⁻ + CO⁺ + e⁻", "eV": {"ωB97M-V": 15.17, "PBE0-D3(BJ)": 15.32, "r²SCAN-D4": 15.42, "B2GP-PLYP-D3(BJ)": 15.34, "CCSD(T)": 14.89}, "agreement": "They agree on its sign, and span 0.53 eV (3% of ωB97M-V's).", "of_which_eV": {"zero-point": -0.06, "spin–orbit": -0.01}}]}], "notes": ["In ωB97M-V the lowest dissociative ionisation here is e⁻ + Ru(CO) → Ru⁺ + CO + 2 e⁻, at 8.79 eV. It's the lowest in the other methods too."]}, "structures": [{"species": "Ru(CO)", "spin": "triplet", "⟨S²⟩_in_ωB97M-V": 2.01, "spins_relaxed": ["singlet", "triplet", "quintet"], "electronic_energies_of_other_low_spins_over_this_one_eV": {"singlet": {"ωB97M-V": 0.3, "PBE0-D3(BJ)": 0.34, "r²SCAN-D4": 0.36, "B2GP-PLYP-D3(BJ)": 0.34, "note": "This is a mixture of spins (⟨S²⟩ is 1.00 in ωB97M-V), so the pure singlet's gap may differ much. It's probably about twice as large."}}, "starts_relaxed": {"by the learned potential": 30, "by DFT": 15}, "in_ωB97X-D3(BJ)": {"parts": [{"part": "Ru", "count": 1, "Hirshfeld_charge_e": 0.21, "Hirshfeld_spin": 1.98}, {"part": "CO", "count": 1, "distances_Å": {"Ru–C": 1.804}, "Hirshfeld_charge_e": -0.21, "Hirshfeld_spin": 0.02}], "zero_point_energy_eV": 0.207, "harmonic_wavenumbers_cm⁻¹": "376 377 545 2048", "atoms_Å": "Ru 0.000 0.000 0.000; C -1.061 -1.430 -0.289; O -1.740 -2.344 -0.477"}}, {"species": "Ru(CO)⁺", "spin": "quartet", "⟨S²⟩_in_ωB97M-V": 3.76, "spins_relaxed": ["doublet", "quartet"], "electronic_energies_of_other_low_spins_over_this_one_eV": {"doublet": {"ωB97M-V": 0.39, "PBE0-D3(BJ)": 0.49, "r²SCAN-D4": 0.47, "B2GP-PLYP-D3(BJ)": 0.53, "note": "This is a mixture of spins (⟨S²⟩ is 1.30 in ωB97M-V), so the pure doublet's gap may differ much."}}, "starts_relaxed": {"by the learned potential": 22, "by DFT": 9}, "in_ωB97X-D3(BJ)": {"parts": [{"part": "Ru", "count": 1, "Hirshfeld_charge_e": 0.86, "Hirshfeld_spin": 2.97}, {"part": "CO", "count": 1, "distances_Å": {"Ru–C": 1.948}, "Hirshfeld_charge_e": 0.14, "Hirshfeld_spin": 0.03}], "zero_point_energy_eV": 0.207, "harmonic_wavenumbers_cm⁻¹": "332 334 398 2268", "atoms_Å": "Ru 0.000 0.000 0.000; C -1.128 -1.550 -0.349; O -1.777 -2.443 -0.551"}}, {"species": "Ru(CO)⁻", "spin": "doublet", "⟨S²⟩_in_ωB97M-V": 0.83, "spins_relaxed": ["doublet", "quartet"], "electronic_energies_of_other_low_spins_over_this_one_eV": {"quartet": {"ωB97M-V": 0.5, "PBE0-D3(BJ)": 0.4, "r²SCAN-D4": 0.49, "B2GP-PLYP-D3(BJ)": 0.48}}, "starts_relaxed": {"by the learned potential": 28, "by DFT": 10}, "in_ωB97X-D3(BJ)": {"parts": [{"part": "Ru", "count": 1, "Hirshfeld_charge_e": -0.52, "Hirshfeld_spin": 1.04}, {"part": "CO", "count": 1, "distances_Å": {"Ru–C": 1.744}, "Hirshfeld_charge_e": -0.48, "Hirshfeld_spin": -0.04}], "zero_point_energy_eV": 0.202, "harmonic_wavenumbers_cm⁻¹": "406 407 589 1857", "atoms_Å": "Ru 0.000 0.000 0.000; C -0.937 -1.445 -0.275; O -1.572 -2.424 -0.462"}}], "notes_on_the_results": {"doubts": ["ωB97M-V is 0.42 eV from CCSD(T) for the adiabatic electron affinity (and over 0.35 eV for the vertical electron affinity), so the main value is unsure.", "CCSD(T) is unsure, since its triples move it by 0.65 eV for e⁻ + Ru(CO) → Ru⁺ + CO + 2 e⁻.", "In the reference determinant of CCSD(T), Ru(CO)⁻ is a mixture of spins (⟨S²⟩ is 1.14, against 0.75 for a pure doublet), which makes CCSD(T) and B2GP-PLYP-D3(BJ) less sure.", "In ωB97M-V, Ru(CO)⁻ at the neutral's structure is a mixture of spins (⟨S²⟩ is 1.00, against 0.75 for a pure doublet), and no energy is corrected for that."]}, "run_times": ["search over shapes, conformers and spins, with the learned potential OrbMol-v2 (3 atoms): 12 s on 4 vCPUs (AMD EPYC).", "ωB97X-D3(BJ) relaxations of a neutral species, with its vibrations, and its single points in four functionals and with spin–orbit coupling, and its ions at that structure, its Hartree–Fock orbitals and its dipole in small fields, in PySCF, 3 runs (1 to 3 atoms): 21 to 470 s each on 4 vCPUs (AMD EPYC).", "CCSD(T) in a quadruple-zeta basis, in PySCF, 3 runs (3 atoms): 122 to 345 s each on 8 vCPUs (AMD EPYC).", "search over the ions' shapes, conformers and spins, with the learned potential OrbMol-v2 (3 atoms): 22 s on 4 vCPUs (AMD EPYC).", "ωB97X-D3(BJ) relaxations of a cation, with its vibrations, and its single points in four functionals and with spin–orbit coupling, in PySCF, 3 runs (1 to 3 atoms): 26 to 203 s each on 4 vCPUs (AMD EPYC, Intel Xeon).", "ωB97X-D3(BJ) relaxations of an anion, with its vibrations, and its single points in four functionals and with spin–orbit coupling, in PySCF, 2 runs (1 to 3 atoms): 84 to 444 s each on 4 vCPUs (AMD EPYC).", "CCSD(T) in a quadruple-zeta basis, in PySCF, 5 runs (1 to 2 atoms): 7 to 47 s each on 4 vCPUs (AMD EPYC).", "ωB97X-D3(BJ) relaxations of an anion, in PySCF (2 atoms): 14 s on 4 vCPUs (AMD EPYC)."]}